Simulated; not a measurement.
{"formula": "MnPd3Cu2", "space_group": "P-3m1", "property": "magnetic moments under pressure", "method": {"name": "r²SCAN, from cells of slightly less and more volume with the shape and atoms relaxed, at 0 K", "program": "dft", "known_error": "In our tests of r²SCAN on three strongly magnetic metals, the net moment's fall with pressure was within 12% of the measured one in two of them, but three times too small in YFe₂, and in 29 crystals whose d ln m/d ln V was 1 or more, another meta-GGA found no magnetic order in half, and typically differed by a factor of two in the rest."}, "notes": ["The remaining notes are on the crystal's structure and ground state.", "r²SCAN can give a metal moments that are too large, or that the real one lacks, and can choose the wrong order."], "caution": "The crystal's structure or ground state is in some doubt; see the notes after the results.", "structure": {"cell": {"a": 4.27, "c": 5.226}, "sites": [["Mn", "1a", 0, 0, 0], ["Pd", "1b", 0, 0, 0.5], ["Pd", "2d", "1/3", "2/3", 0.1746], ["Cu", "2d", "1/3", "2/3", 0.669]], "relaxed_in": "r²SCAN", "starting_structure": "a guess, made by putting other elements into another crystal's structure, and relaxing or resizing it with learned potentials"}, "values": {"log_moment_slope_with_log_volume": 0.14, "hydrostatic_bulk_modulus_GPa": 161}, "ground_state": {"method": "r²SCAN", "program": "dft", "energy_above_hull_meV_per_atom": 1, "magnetic_order": "ferromagnetic", "kind_of_order_is_decided_in_this_method": false}, "notes_on_the_results": {"notes": ["With 2% less and more volume (steps of 0.02 in ln V), and the shape and atoms relaxed, in the same magnetic order, the pressure changes by +3.39 and −3.05 GPa, which is a bulk modulus of 161 GPa. Each 1% of volume changes a by 0.33% and c by 0.34%.", "The integral of the spin density's size, which is 0.83 μB per atom, changes by −0.29% when squeezed and by +0.28% when stretched, so d ln m/d ln V is 0.14. The net moment changes by −0.014 and +0.014 μB per formula unit.", "The remaining notes are on the crystal's structure and ground state.", "The magnetic order is undecided, since the lowest states are too close to rank with confidence."]}, "run_times": {"this_property": ["r²SCAN relaxation in a fixed cell, 5 runs (6 atoms, 1,152 k-points, spin-polarised): from 13 s (1 step) to 20 s (3 steps) on 16 vCPUs (AMD EPYC), summing to 84 s."]}}